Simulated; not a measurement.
{"formula": "K3RaCu7S6", "space_group": "C2/m", "property": "relaxed structure and formation energy", "method": {"name": "r²SCAN", "program": "dft", "known_error": "On compounds other than oxides and halides in our tests, it missed measured formation enthalpies by 0.06 eV per atom and volumes by 1.6% on average."}, "notes": ["A learned potential took the relaxation's first steps, and DFT finished it. No distortion of lower symmetry was looked for, except any that an order of spins or orbitals brings, so the crystal may be unstable against one.", "The values with spin–orbit coupling rest on a further run, with no atom moved. All the others leave it out.", "The hull is built from a list of measured and predicted phases of these elements, in the same method. Most of those were relaxed by a learned potential and then loosely by DFT, which in a few left the potential's cell as it was.", "In our tests the cohesive energies of 22 transition metals missed by 0.4 eV per atom on average, and a compound carries its elements' errors in proportion.", "A label such as K1 counts that element's sites, in the structure's order.", "The formation energy is relative to bcc K, bcc Ra, fcc Cu and orthorhombic S₈.", "Our list of phases has no other structure of this formula, so none was compared.", "Nearly all the compounds of Ra from which the hull is built are copies of like elements' compounds, so a missing competing phase is likelier than usual.", "Radium has no stable isotope, so this crystal is radioactive.", "r²SCAN puts Cu's and Ag's filled d levels too high, so such a compound's gap is typically 0.6 to 1.1 eV too narrow, and can close."], "caution": "Some of these results are doubtful; see the notes after them.", "values": {"formation_energy_eV_per_atom": -0.855, "energy_above_hull_meV_per_atom": 0, "cohesive_energy_eV_per_atom": 3.74, "band_gap_eV": 0.31, "gap_is_direct": false, "least_direct_gap_eV": 0.32, "density_g_per_cm3": 4.41, "volume_Å3_per_atom": 21.72, "magnetic_order": "none", "formation_energy_with_spin_orbit_eV_per_atom": -0.855, "band_gap_with_spin_orbit_eV": 0.27, "least_direct_gap_with_spin_orbit_eV": 0.29, "dimensions_of_bonding": 3, "is_polar": false, "nearest_neighbours_Å": {"Cu–S": 2.16, "K–S": 3.07, "Ra–S": 3.27}, "neighbours": {"K1 and K2": "6 S at 3.07 to 3.33 Å [KS₆ octahedron, angles 77 to 105°]", "Ra": "6 S (2 at 3.27 and 4 at 3.28 Å) [RaS₆ octahedron]", "Cu1 and Cu2": "2 S at 2.16 to 2.17 Å (180° apart) and 4 Cu at 2.58 Å", "Cu3": "3 S (2 at 2.35 and 1 at 2.37 Å) and 3 Cu at 2.58 Å", "S1 and S2": "3 Cu at 2.16 to 2.37 Å, 3 K at 3.07 to 3.33 Å and 1 Ra at 3.27 to 3.28 Å"}, "shortest_distances_of_other_pairs_Å": {"K–Cu": 3.51, "Ra–Cu": 3.63, "K–K": 3.93}, "lowest_mixture_of_other_formulas": [{"formula": "K3Cu4S4", "space_group": "Pbam", "share_of_atoms": 0.647, "formation_energy_eV_per_atom": -0.815, "structure_is_from": "the Materials Project"}, {"formula": "RaCu3S3", "space_group": "Pm-3n", "share_of_atoms": 0.206, "formation_energy_eV_per_atom": -0.905, "structure_is_by_analogy": true}, {"formula": "Cu", "share_of_atoms": 0.088}, {"formula": "RaS", "space_group": "Fm-3m", "share_of_atoms": 0.059, "formation_energy_eV_per_atom": -2.269, "structure_is_by_analogy": true}], "energy_above_that_mixture_meV_per_atom": -8}, "structure": {"cell": {"a": 7.29, "b": 12.549, "c": 8.431, "beta": 106.81}, "sites": [["K", "2a", 0, 0, 0], ["K", "4g", 0, 0.3434, 0], ["Ra", "2d", 0, 0.5, 0.5], ["Cu", "2c", 0, 0, 0.5], ["Cu", "4f", 0.25, 0.25, 0.5], ["Cu", "8j", 0.062, 0.1676, 0.6856], ["S", "4i", 0.2166, 0, 0.7378], ["S", "8j", 0.2362, 0.182, 0.2603]], "relaxed_in": "r²SCAN", "before_relaxation": {"source": "a guess, made by putting other elements into another crystal's structure, with its cell estimated from like compounds, by learned potentials and a fit to DFT's volumes", "space_group": "C2/m", "cell": {"a": 7.262, "b": 12.506, "c": 8.409, "beta": 106.65}, "sites": [["K", "2a", 0, 0, 0], ["K", "4g", 0, 0.3456, 0], ["Ra", "2d", 0, 0.5, 0.5], ["Cu", "2c", 0, 0, 0.5], ["Cu", "4f", 0.25, 0.25, 0.5], ["Cu", "8j", 0.0626, 0.1675, 0.6877], ["S", "4i", 0.2156, 0, 0.7386], ["S", "8j", 0.2347, 0.1831, 0.2583]]}}, "notes_on_the_results": {"notes": ["With a gap as narrow as this crystal's, r²SCAN can put the wrong valley lowest, as it does in Ge.", "Through its 6 S, Ra shares corners with 18 Cu. Through their 2 S, Cu1 and Cu2 each share corners with 2 Ra and 4 Cu (Cu–S–Cu 69°). Through its 3 S, Cu3 shares corners with 3 Ra and 6 Cu (Cu–S–Cu 69 to 126°). That count leaves out K.", "The relaxed crystal is itself among the listed phases, one built by analogy with a form of K₃BaCu₇S₆.", "No moments survive from a start with parallel spins.", "The band gap is indirect, from the zone-boundary point k = (0, 0, 0.5) to a point near k = (0.05, 0, −0.31). At their nearest, the two edges' k-points lie 0.17 Å⁻¹ apart. The least direct gap lies at the zone-boundary point k = (0, 0, 0.5). Here k is in the reciprocal axes of the conventional cell.", "Spin–orbit coupling changes the gap by at most a third, and on average narrows the direct gaps by under a third of the least one, so the bands are taken not to be inverted by it."]}, "run_times": {"relaxation_and_ground_state": ["The learned potential PET-MAD, first guess at the structure, which DFT may not use (17 atoms): 13 s on 4 vCPUs (Intel Xeon).", "r²SCAN single point, 4 runs (17 atoms): from 27 s (32 k-points, light settings) to 82 s (24 k-points, spin-polarised) on 4 vCPUs (Intel Xeon), summing to 3.6 min.", "r²SCAN single point, 2 runs (17 atoms): 22 s (100 k-points) and 34 s (128 k-points) on 16 vCPUs (Intel Xeon).", "r²SCAN relaxation (17 atoms, 48 k-points, 5 steps): 59 s on 16 vCPUs (Intel Xeon).", "r²SCAN single point with band energies, 2 runs (17 atoms, 63 k-points): 23 s (bands at 19 k-points) and 27 s (bands at 135 k-points) on 16 vCPUs (Intel Xeon).", "r²SCAN single point with band energies (17 atoms, 63 k-points, bands at 10 k-points): 77 s on 4 vCPUs (Intel Xeon).", "r²SCAN+SOC single point with band energies, 2 runs (17 atoms, 32 k-points): 3.9 min (bands at 12 k-points) and 11 min (with a search for the band edges over many further k-points) on 16 vCPUs (Intel Xeon).", "Together these used 5.1 vCPU-hours."]}}